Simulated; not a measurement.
{"step": "C2H5* → C2H4* + H*", "face": "Co(0001)", "about": "Part of a network of reactions for the thermal atomic layer deposition of Co on itself. The slab was cut from the crystal at rev-vdW-DF2's lattice (a = 2.478, c = 4.003 Å), and is 6.0 Å thick, with its lowest 50% of atoms held. It's a magnet in rev-vdW-DF2, with up to 1.7 μB on an atom, and the learned potentials that proposed its structures take no spin. In rev-vdW-DF2's tests of this slab with Cl, CO and an adatom, a finer k-mesh than the energies' moved an energy of adsorption by up to 0.02 eV (1.2%), a wider cell (where the site was the same) by 0.01 eV (0.7%), and more held layers by 0.02 eV (0.9%), where the percentages are of those energies' mean size. r²SCAN+rVV10 makes the clean slab a stronger magnet than rev-vdW-DF2 does (1.80 μB an atom against 1.67), and can stand apart on it: counted from CH₄ and H₂, it puts a C atom 0.67 eV higher, against at most 0.13 on the pure metals without spin.", "method": "Plane-wave PAW DFT in our DFT code. rev-vdW-DF2 made the structures and vibrations, from starts that learned potentials proposed, and r²SCAN+rVV10, optB88-vdW and RPBE are single points on those structures. optB88-vdW is close kin to rev-vdW-DF2, so their agreement shows little, and RPBE has no dispersion, so it binds large fragments too weakly. A star marks what is adsorbed. Each fragment is alone in its cell on a clean face, where a film that grows is crowded and rough. Energies are electronic, with no zero-point energy unless they say so. The slab is Co64, with its lowest 32 atoms held, in a cell of 0.85 nm² by 22.5 Å, with a dipole correction. Its k-mesh is 2×2 shifted for structures and 3×3 shifted for energies, which are extrapolated from a Gaussian smearing of 0.2 eV. Each energy had a search for lower electronic states. rev-vdW-DF2's also tested for a magnet, and the other methods have spin only where it found one. Wavenumbers are with the slab held still, so by the reduced mass the stretch of a bond to one of its atoms is too low, by up to about half where that atom is much the lighter. Reactants and products are each at their lowest found, and apart, from runs that aren't among those timed here. Atoms count as bonded within 1.22 times the sum of their covalent radii plus 0.1 Å, and hollows of different stacking aren't told apart.", "search": "The learned potential PET-MAD began 18 scans and 40 guesses with the bonds half made, and refined the lowest, which it also tried at 24 other places. Another learned potential climbed from 32 copies of the lowest tops. DFT tried 2 of the lowest paths, and a lower one may exist. Moves between sites and conformers are taken to be faster than the step. One calculator jumped between all these structures, which is the likely cause of any warning on its trajectory's energy.", "known_errors": ["Against 15 barriers of small molecules on Ru, Rh, Ir and NiAl, derived from measurements (three are those of functionals that match molecular beams, one of them RPBE), the mean absolute error was 0.41 eV (46% of the mean size) in rev-vdW-DF2, 0.50 (55%) in r²SCAN+rVV10, 0.35 (39%) in optB88-vdW and 0.16 (18%) in RPBE. On average rev-vdW-DF2 put the 7 from the gas 0.56 eV (77%) too low, the 5 splittings on the surface 0.29 eV (31%) too low and the 3 recombinations 0.28 eV (22%) too high. In rev-vdW-DF2, 29 differences between them of over 0.2 eV (0.87 on average) were 58% off, and 86% had the right sign. So rev-vdW-DF2 missed our pass mark (0.2 eV and 25%, with differences under 50% off and 85% right in sign). RPBE met it. Trends between faces are barely tested. No measured case had a halogen, a precursor or a large ligand, or was on Mo or a silicide.", "A random 162 steps were searched again on PET-MAD alone, about three times as hard and from another seed. In rev-vdW-DF2 its top was over 0.1 eV lower (about 14% of a typical barrier) in 24, and that much higher in 11. Only 10 of the lower ones were converged saddles that lead to the products, and those were at most 0.5 eV lower.", "As a test of the program alone, VASP made r²SCAN+rVV10 single points on the same structures for 1099 steps of smaller fragments without spin. Its barriers differed from our DFT code's by a mean 0.004 eV (0.6% of their mean size), and by at most 0.03."], "outcome": "The top is a saddle that was converged on DFT's forces, with a negative curvature along its mode. DFT relaxations from its two sides gave the structures before and after it. Those could stop at 0.05 eV/Å, so either may be a shelf and no true minimum.", "top_above_the_reactants_eV": {"rev-vdW-DF2": 0.17, "r²SCAN+rVV10": 0.26, "optB88-vdW": 0.23, "RPBE": 0.28, "range": "0.11 eV, 47% of their mean size (0.09 eV without RPBE)"}, "reaction_energy_eV": {"rev-vdW-DF2": -0.35, "r²SCAN+rVV10": -0.27, "optB88-vdW": -0.32, "RPBE": -0.24, "range": "0.11 eV, 37% of their mean size (0.08 eV without RPBE)", "signs": "agree"}, "rates": {"about": "By transition-state theory, at kT/h over the highest in free energy of the top and the two sides, with no tunnelling, diffusion or count of equivalent paths. Where two fragments meet, a constant is per site, and is to be multiplied by both coverages. The adsorbate's atoms vibrate harmonically on a rigid slab, with imaginary modes and those under 50 cm⁻¹ raised to that, which understates the entropy of what is loosely bound.", "°C": [200, 300, 400], "forward": {"rev-vdW-DF2_zero_point_change_to_the_top_eV": -0.1, "rev-vdW-DF2_prefactor_over_the_top_at_300_°C_per_s": "3.5e+12", "log10_rate_constant_per_s": {"rev-vdW-DF2": [11.8, 11.9, 12.1], "r²SCAN+rVV10": [10.8, 11.2, 11.4], "optB88-vdW": [11.2, 11.4, 11.6], "RPBE": [10.7, 11.0, 11.3], "range": [1.1, 0.9, 0.8], "range_without_RPBE": [1.0, 0.7, 0.7]}}, "backward": {"rev-vdW-DF2_zero_point_change_to_the_top_eV": -0.01, "rev-vdW-DF2_prefactor_over_the_top_at_300_°C_per_s": "6.7e+12", "log10_rate_constant_per_s": {"rev-vdW-DF2": [7.4, 8.4, 9.1], "r²SCAN+rVV10": [7.3, 8.3, 9.0], "optB88-vdW": [7.1, 8.1, 8.9], "RPBE": [7.4, 8.4, 9.1], "range": [0.3, 0.3, 0.2], "range_without_RPBE": [0.3, 0.3, 0.2]}}}, "in_rev-vdW-DF2": {"apart": {"C2H5*": "C to 3 Co; C to 1 Co", "C2H4*": "C to 1 Co; C to 3 Co", "H*": "H to 3 Co"}, "along_the_path": {"before": {"eV_against_the_top_on_the_structures_mesh": -0.17, "parting_C4–H7_Å": 1.15, "bonded": "C to 3 Co; C to 1 Co"}, "top": {"eV_against_the_top_on_the_structures_mesh": 0.0, "parting_C4–H7_Å": 1.47, "bonded": "C to 3 Co; C to 1 Co; H to 1 Co"}, "after": {"eV_against_the_top_on_the_structures_mesh": -0.33, "parting_C4–H7_Å": 2.24, "bonded": "C to 3 Co; C to 1 Co; H to 3 Co"}}, "at_the_top": {"bonds_to_the_slab_Å": {"C1–Co(s)": [2.08, 2.19, 2.19], "C4–Co(s)": [2.07], "H7–Co(s)": [1.59]}, "own_bonds_Å": {"C1–H2": 1.12, "C1–H3": 1.12, "C1–C4": 1.48, "C4–H5": 1.1, "C4–H6": 1.1}, "bader_charge_e": -0.36, "bader_charges_e": {"C1": -0.32, "H2": 0.02, "H3": 0.02, "C4": -0.1, "H5": 0.05, "H6": 0.05, "H7": -0.08}, "work_function_eV": {"clean": 5.21, "with_it": 4.41}, "d_band_centre_of_the_bonded_atoms_when_clean_eV": -1.39, "moment_of_the_cell_μB": {"clean": 106.89, "with_it": 105.75}, "largest_move_of_a_slab_atom_Å": 0.17, "wavenumbers_cm-1": "868i 124 167 247 343 391 491 660 867 992 1020 1063 1107 1181 1284 1409 1657 2663 2714 2990 3061", "structure_Å": "C1 0.00 0.00 1.68; H2 -0.97 -0.49 1.97; H3 -0.06 1.08 1.97; C4 1.19 -0.69 2.23; H5 1.90 -0.04 2.77; H6 0.99 -1.62 2.77; H7 2.19 -1.26 1.33; Co(s) -1.25 -0.72 0.03; Co(s) 1.24 -0.72 0.17; Co(s) 0.00 1.45 0.03"}}, "run_times": ["a search for a fragment's poses with the learned potential PET-MAD (71 atoms): 140 s on 16 vCPUs (AMD EPYC).", "a search for a step's saddles with the learned potential PET-MAD (71 atoms): 878 s on 16 vCPUs (Intel Xeon).", "rev-vdW-DF2 search for a saddle and its ends in our DFT code, with the learned potential PET-MAD choosing the steps, 2 runs (71 atoms): 419 to 1,219 s each on 16 vCPUs (AMD EPYC, Intel Xeon).", "rev-vdW-DF2 relaxation of a slab in our DFT code (64 atoms): 82 s on 16 vCPUs (Intel Xeon).", "rev-vdW-DF2 single point on a slab in our DFT code, with a search for lower electronic states, 3 runs (64 to 71 atoms): 132 to 294 s each on 16 vCPUs (AMD EPYC, Intel Xeon).", "r²SCAN+rVV10 single point on a slab in our DFT code, with a search for lower electronic states, 2 runs (64 to 71 atoms): 241 to 384 s each on 16 vCPUs (AMD EPYC, Intel Xeon).", "optB88-vdW single point on a slab in our DFT code, with a search for lower electronic states, 2 runs (64 to 71 atoms): 153 to 277 s each on 16 vCPUs (AMD EPYC, Intel Xeon).", "RPBE single point on a slab in our DFT code, with a search for lower electronic states, 2 runs (64 to 71 atoms): 124 to 158 s each on 16 vCPUs (AMD EPYC).", "searches for saddles and their ends with a learned potential, and not DFT (71 atoms): 10 s on one shared H100.", "rev-vdW-DF2 force constants of an adsorbate by finite differences in our DFT code, 2 runs (71 atoms): 641 to 779 s each on 16 vCPUs (AMD EPYC, Intel Xeon)."]}